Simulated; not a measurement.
{"formula": "TbCo3B2", "space_group": "P6/mmm", "property": "optical response and colour of a metal", "method": {"name": "r²SCAN", "program": "our DFT code", "known_error": "In our tests on 21 metals, its reflectance near 633 nm missed the measured one by 4 percentage points in the median, but by 19 to 28 in copper, TiN and AuAl₂, and in an earlier test by 38 in VN."}, "notes": ["The spectrum is that of independent particles, without local fields or spin–orbit coupling. The free electrons' damping isn't calculated, but taken as 0.1 eV. The transitions between bands are smeared by 0.1 eV, and their lifetimes, which would smooth peaks and dips, are left out.", "A reflectance is a flat surface's at normal incidence, and the colour is that of its mirror reflection in daylight. They and ε are means over polarisations. The film is free-standing and has that mean ε, and the sunlight is AM1.5G. The sphere is far smaller than the wavelength, and a value for a range is a mean over photon energy.", "These are the figures of the magnetic order that is given, and can change much with that order. The plasma energy and colour can be far off if the moments are false. Its magnetic order, with its orbitals, has less symmetry than the structure, and so adds to any difference between polarisations. Domains, or warmth, would average that part out. The 4f electrons of Tb are held in the core, so every transition from or to them is missing.", "The lowest plasmon is taken as the first energy at which ε₁ rises through zero with an ε₂ under 2, or under 5 if that zero is sharp. The strongest peak of energy loss can lie far higher. Over 8 eV ε₁ often grazes zero, so the plasmon can be many eV wide, and another zero could have counted. Its energy hasn't been tested against measurement.", "The remaining notes are on the crystal's structure and ground state.", "Tb is calculated as trivalent, with its 4f electrons held in the core, so their moment and levels are left out. Its PAW file is pslibrary's, regenerated with an added f projector that was set by agreement with VASP.", "r²SCAN puts the magnetic metals Cr, Fe and Co too low in energy beside many of their compounds, so one that has been made can seem unstable, most of all where that element is among its competing phases.", "r²SCAN can give a metal moments that are too large, or that the real one lacks, and can choose the wrong order."], "structure": {"cell": {"a": 5.037, "c": 2.938}, "sites": [["Tb", "1a", 0, 0, 0], ["Co", "3g", 0.5, 0, 0.5], ["B", "2c", "1/3", "2/3", 0]], "relaxed_in": "r²SCAN", "starting_structure": "a measured one from the Crystallography Open Database"}, "values": {"unscreened_plasma_energy_of_free_electrons_eV": 3.04, "polarisation_of_plasmon_and_onset": "along c", "lowest_plasmon_eV": 13.79, "interband_onset_eV": null, "reflectance_percent": {"450 nm": 47, "550 nm": 53, "633 nm": 55, "650 nm": 55}, "permittivity_at_633_nm": {"ε1": -0.12, "ε2": 22}, "interband_ε2": {"0.5 eV": 50, "0.75 eV": 37, "1 eV": 32, "1.25 eV": 32, "1.5 eV": 28, "2 eV": 21, "3 eV": 12, "5 eV": 9.5}, "plasmonic_quality_−ε1/ε2_at_633_nm": 0.01, "colour_CIELAB": {"L*": 78, "a*": -1, "b*": 5, "C*": 5}, "sunlight_absorbed_by_an_opaque_piece_percent": 44, "daylight_through_a_10_nm_film_percent": 24, "width_of_hyperbolic_range_eV": null, "absorption_of_a_small_sphere_in_water_um2_per_um3": {"400 to 700 nm": 16, "700 to 1350 nm": 4.7}, "mean_interband_ε2_from_800_to_2500_nm": 34}, "ground_state": {"method": "r²SCAN", "program": "our DFT code", "energy_above_hull_meV_per_atom": 27, "magnetic_order_without_4f_moments": "antiferromagnetic"}, "notes_on_the_results": {"notes": ["The free electrons' plasma energy is 3.04 eV (2.1 across c and 4.4 along c). The plasmon is given for light polarised along c, where the crystal conducts best. That polarisation's ε₁ first rises through zero at 1.29 eV, but with an ε₂ of 21 that is too damped to count as a plasmon. The lowest zero that is sharp, or has little loss, is the plasmon at 13.79 eV.", "Up to 8 eV, the mean ε₂ of the transitions between bands has a local peak of 11 at 5.2 eV. For light polarised along c, the ε₂ of the transitions between bands is already over 1 at 0.3 eV, the lowest energy that is looked at, so no onset is given. A clear window, in which it stays under 1 just above the plasmon, is looked for only where the plasmon lies under 5 eV.", "At 633 nm, by axis, ε is −0.32 + 22i across c and 0.28 + 22i along c.", "The absorption of a small sphere of it in water has no strong, clear peak between 0.5 and 5 eV, but rises to 38 μm² per μm³ by 5 eV. The sphere's plasmon needs ε₁ near −3.5 and a small ε₂.", "From 5.68 eV to 8 eV, the highest that is looked at, ε₁ is negative for one polarisation and positive for another, and that is the widest of several such stretches. But to count as hyperbolic it has to be larger in size than ε₂ in both, and no such range is 0.05 eV wide. Within that stretch it comes nearest at 6.76 eV, where ε is 1.5 + 6.2i across c and −3.5 + 8.3i along c.", "The order of its spins splits polarisations that the structure makes alike, so its contrast between polarisations and any hyperbolic range may owe something to that order, and aren't given as values."]}, "run_times": {"this_property": ["Our DFT code, r²SCAN single point with independent-particle optics (12 atoms, 850 k-points, 84 empty bands, spin-polarised): 33 min on 16 vCPUs (AMD EPYC)."]}}